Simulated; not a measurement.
{"material": "amorphous Ti₀.₆Si₀.₄O₁.₄₅N₀.₃₆ on GaN", "family": "amorphous insulators on GaN and silicon carbide", "design": {"channel": "GaN", "host": "Ti", "guest": "Si", "share": 0.4, "nitrogen": 0.2}, "what": "one periodic stack of amorphous Ti₀.₆Si₀.₄O₁.₄₅N₀.₃₆ and GaN(0001), with two interfaces", "formula": "Ga120Ti24H18N136O65Si16", "method": "Quenched from the melt with the learned potential PET-MAD, and partly relaxed in r²SCAN with the channel's inner planes held. The barriers use this stack's line-up, HSE06 edges for the channel, and dielectric-dependent PBE0 edges for the vibrating glass. The channel is two mirrored halves, whose backs are capped with hydrogen and face each other across a gap.", "check_against_measurements": {"summary": "Barriers for holes were compared with 18 photoemission values from three groups, mostly of simple oxides on GaN. A change of insulator within one group's values was 0.63 eV off, against 1.03 eV for predicting no change, but among the metal oxides alone it was hardly better than predicting no change. Barriers for electrons failed the same check (1.6 eV off, no better than no change), and oxynitrides, the interface's own dipole and the other properties are unchecked.", "properties": {"barrier for holes": {"bar": "missed, with an error in a change of 0.63 eV, where 0.5 was allowed and predicting no change gives 1.03", "least_change_taken_as_resolved": "0.65 eV"}}, "failed": {"barrier for electrons": "an error in a change of 1.63 eV, against a bar of 0.50 and 1.60 for predicting no change"}}, "known_limit": "Against 12 measured cases on GaN and SiC, ten of this method's conduction edges were within about 0.8 eV, as often high as low. MgO's was about 3 eV too low, and that of an oxide of Al and Ti 1.5 eV too high. So a change in the barrier for electrons between insulators was no better than predicting none.", "caveats": ["By our own rule, a cell is partly crystallised if its cations' strongest Bragg peak is over half a perfect crystal's. Glassy ones have 0.15 to 0.4 of it, and some lie between.", "The hybrid's gaps of these glasses can miss those of real films by about 2 eV either way. Silica's is 9.9 eV against a measured 8.9 (Afanas'ev and Stesmans, 2000), and MgO's barriers on GaN are 2.3 eV for holes and 0.1 for electrons, against a measured 1.2 and 2.8 (Supardan and colleagues, 2019)."], "against_photoemission": "This very pair wasn't compared. In the check's TiO₂ on GaN, the insulator's conduction edge over the channel's valence edge is 0.53 eV above one group's measured value, and the barrier for holes is 0.34 eV above one group's measured value. Nitrogen moves the valence edge, and this design may miss by another amount.", "quench_ps": 13.8, "partly_crystallised": false, "strongest_bragg_peak_of_the_cations": 0.214, "barriers_ev": {"electrons": 1.211, "holes": 0.355}, "r2scan_gap_at_one_k_point_ev": 2.062, "largest_force_left_ev_angstrom": 0.086, "structure_from_learned_potential": {"lattice_angstrom": [[9.567, 5.524, 0.0], [-9.567, 5.524, 0.0], [0.0, 0.0, 45.413]], "sites_fractional": [["Ga", 0.9988, 0.499, 0.6184], ["Ga", 0.1684, 0.8362, 0.6189], ["Ga", 0.9987, 0.9995, 0.6109], ["Ga", 0.1603, 0.3312, 0.6185], ["Ga", 0.3307, 0.6671, 0.6193], ["Ga", 0.3325, 0.1656, 0.6176], ["Ga", 0.4925, 0.4949, 0.6184], ["Ga", 0.6632, 0.8367, 0.62], ["Ga", 0.4972, 0.0009, 0.6172], ["Ga", 0.667, 0.3343, 0.6162], ["Ga", 0.8229, 0.6698, 0.6183], ["Ga", 0.8321, 0.168, 0.6171], ["N", 0.1649, 0.6684, 0.6049], ["N", 0.3321, 0.0005, 0.6028], ["N", 0.1663, 0.1667, 0.6035], ["N", 0.3275, 0.4985, 0.6047], ["N", 0.4963, 0.8336, 0.6041], ["N", 0.4974, 0.3325, 0.6025], ["N", 0.6546, 0.6667, 0.6034], ["N", 0.8313, 0.9989, 0.6038], ["N", 0.6647, 0.1653, 0.6034], ["N", 0.8336, 0.5063, 0.6048], ["N", 0.998, 0.8312, 0.6045], ["N", 0.9978, 0.3328, 0.6022], ["Ga", 0.1668, 0.6667, 0.5614], ["Ga", 0.3335, 0.0002, 0.5604], ["Ga", 0.1686, 0.1686, 0.5599], ["Ga", 0.333, 0.5003, 0.5613], ["Ga", 0.4993, 0.8329, 0.5611], ["Ga", 0.4997, 0.3336, 0.5603], ["Ga", 0.6643, 0.6665, 0.5609], ["Ga", 0.8311, 0.9995, 0.56], ["Ga", 0.6661, 0.1663, 0.5604], ["Ga", 0.8339, 0.501, 0.5611], ["Ga", 0.0001, 0.8312, 0.5603], ["Ga", 0.0002, 0.3336, 0.5603], ["N", 0.0, 0.5, 0.5465], ["N", 0.1667, 0.8333, 0.5465], ["N", 0.0, 0.0, 0.5465], ["N", 0.1667, 0.3333, 0.5465], ["N", 0.3333, 0.6667, 0.5465], ["N", 0.3333, 0.1667, 0.5465], ["N", 0.5, 0.5, 0.5465], ["N", 0.6667, 0.8333, 0.5465], ["N", 0.5, 0.0, 0.5465], ["N", 0.6667, 0.3333, 0.5465], ["N", 0.8333, 0.6667, 0.5465], ["N", 0.8333, 0.1667, 0.5465], ["Ga", 0.0, 0.5, 0.5034], ["Ga", 0.1667, 0.8333, 0.5034], ["Ga", 0.0, 0.0, 0.5034], ["Ga", 0.1667, 0.3333, 0.5034], ["Ga", 0.3333, 0.6667, 0.5034], ["Ga", 0.3333, 0.1667, 0.5034], ["Ga", 0.5, 0.5, 0.5034], ["Ga", 0.6667, 0.8333, 0.5034], ["Ga", 0.5, 0.0, 0.5034], ["Ga", 0.6667, 0.3333, 0.5034], ["Ga", 0.8333, 0.6667, 0.5034], ["Ga", 0.8333, 0.1667, 0.5034], ["N", 0.1667, 0.6667, 0.4894], ["N", 0.3333, 1.0, 0.4894], ["N", 0.1667, 0.1667, 0.4894], ["N", 0.3333, 0.5, 0.4894], ["N", 0.5, 0.8333, 0.4894], ["N", 0.5, 0.3333, 0.4894], ["N", 0.6667, 0.6667, 0.4894], ["N", 0.8333, 1.0, 0.4894], ["N", 0.6667, 0.1667, 0.4894], ["N", 0.8333, 0.5, 0.4894], ["N", 0.0, 0.8333, 0.4894], ["N", 1.0, 0.3333, 0.4894], ["Ga", 0.1667, 0.6667, 0.4463], ["Ga", 0.3333, 1.0, 0.4463], ["Ga", 0.1667, 0.1667, 0.4463], ["Ga", 0.3333, 0.5, 0.4463], ["Ga", 0.5, 0.8333, 0.4463], ["Ga", 0.5, 0.3333, 0.4463], ["Ga", 0.6667, 0.6667, 0.4463], ["Ga", 0.8333, 1.0, 0.4463], ["Ga", 0.6667, 0.1667, 0.4463], ["Ga", 0.8333, 0.5, 0.4463], ["Ga", 0.0, 0.8333, 0.4463], ["Ga", 1.0, 0.3333, 0.4463], ["N", 0.0, 0.5, 0.4322], ["N", 0.1667, 0.8333, 0.4322], ["N", 0.0, 0.0, 0.4322], ["N", 0.1667, 0.3333, 0.4322], ["N", 0.3333, 0.6667, 0.4322], ["N", 0.3333, 0.1667, 0.4322], ["N", 0.5, 0.5, 0.4322], ["N", 0.6667, 0.8333, 0.4322], ["N", 0.5, 0.0, 0.4322], ["N", 0.6667, 0.3333, 0.4322], ["N", 0.8333, 0.6667, 0.4322], ["N", 0.8333, 0.1667, 0.4322], ["Ga", 0.0, 0.5, 0.3891], ["Ga", 0.1667, 0.8333, 0.3891], ["Ga", 0.0, 0.0, 0.3891], ["Ga", 0.1667, 0.3333, 0.3891], ["Ga", 0.3333, 0.6667, 0.3891], ["Ga", 0.3333, 0.1667, 0.3891], ["Ga", 0.5, 0.5, 0.3891], ["Ga", 0.6667, 0.8333, 0.3891], ["Ga", 0.5, 0.0, 0.3891], ["Ga", 0.6667, 0.3333, 0.3891], ["Ga", 0.8333, 0.6667, 0.3891], ["Ga", 0.8333, 0.1667, 0.3891], ["N", 0.1667, 0.6667, 0.375], ["N", 0.3333, 1.0, 0.375], ["N", 0.1667, 0.1667, 0.375], ["N", 0.3333, 0.5, 0.375], ["N", 0.5, 0.8333, 0.375], ["N", 0.5, 0.3333, 0.375], ["N", 0.6667, 0.6667, 0.375], ["N", 0.8333, 1.0, 0.375], ["N", 0.6667, 0.1667, 0.375], ["N", 0.8333, 0.5, 0.375], ["N", 0.0, 0.8333, 0.375], ["N", 1.0, 0.3333, 0.375], ["H", 0.3333, 1.0, 0.3525], ["H", 0.1667, 0.1667, 0.3525], ["H", 0.3333, 0.5, 0.3525], ["H", 0.5, 0.8333, 0.3525], ["H", 0.6667, 0.6667, 0.3525], ["H", 0.6667, 0.1667, 0.3525], ["H", 0.8333, 0.5, 0.3525], ["H", 0.0, 0.8333, 0.3525], ["H", 1.0, 0.3333, 0.3525], ["Ga", 0.9952, 0.4924, 0.0013], ["Ga", 0.1638, 0.8396, 0.002], ["Ga", 0.9918, 0.0014, 0.9995], ["Ga", 0.1643, 0.3258, 0.9995], ["Ga", 0.3325, 0.6649, 0.999], ["Ga", 0.339, 0.1701, 0.0013], ["Ga", 0.4996, 0.501, 0.9994], ["Ga", 0.6691, 0.8326, 0.0005], ["Ga", 0.4934, 0.993, 0.0007], ["Ga", 0.6632, 0.335, 0.0017], ["Ga", 0.8404, 0.6646, 1.0], ["Ga", 0.825, 0.1626, 0.9991], ["N", 0.1648, 0.668, 0.0119], ["N", 0.3313, 0.9999, 0.0154], ["N", 0.1667, 0.1631, 0.0136], ["N", 0.3287, 0.4969, 0.0132], ["N", 0.4994, 0.8277, 0.014], ["N", 0.4982, 0.3375, 0.0157], ["N", 0.6701, 0.6646, 0.0129], ["N", 0.8275, 0.9995, 0.0155], ["N", 0.6584, 0.1637, 0.0137], ["N", 0.833, 0.4973, 0.0166], ["N", 0.9977, 0.838, 0.0146], ["N", 0.9984, 0.3249, 0.0138], ["Ga", 0.1666, 0.6667, 0.0567], ["Ga", 0.3334, 0.0004, 0.0579], ["Ga", 0.1665, 0.166, 0.0568], ["Ga", 0.3328, 0.4992, 0.0567], ["Ga", 0.5004, 0.8325, 0.0571], ["Ga", 0.5001, 0.3342, 0.0578], ["Ga", 0.6674, 0.6661, 0.0566], ["Ga", 0.8327, 0.0001, 0.0575], ["Ga", 0.666, 0.1664, 0.0569], ["Ga", 0.8331, 0.4999, 0.0581], ["Ga", 0.999, 0.8341, 0.0573], ["Ga", 0.9997, 0.3313, 0.0569], ["N", 0.0, 0.5, 0.0713], ["N", 0.1667, 0.8333, 0.0713], ["N", 0.0, 0.0, 0.0713], ["N", 0.1667, 0.3333, 0.0713], ["N", 0.3333, 0.6667, 0.0713], ["N", 0.3333, 0.1667, 0.0713], ["N", 0.5, 0.5, 0.0713], ["N", 0.6667, 0.8333, 0.0713], ["N", 0.5, 0.0, 0.0713], ["N", 0.6667, 0.3333, 0.0713], ["N", 0.8333, 0.6667, 0.0713], ["N", 0.8333, 0.1667, 0.0713], ["Ga", 0.0, 0.5, 0.1144], ["Ga", 0.1667, 0.8333, 0.1144], ["Ga", 0.0, 0.0, 0.1144], ["Ga", 0.1667, 0.3333, 0.1144], ["Ga", 0.3333, 0.6667, 0.1144], ["Ga", 0.3333, 0.1667, 0.1144], ["Ga", 0.5, 0.5, 0.1144], ["Ga", 0.6667, 0.8333, 0.1144], ["Ga", 0.5, 0.0, 0.1144], ["Ga", 0.6667, 0.3333, 0.1144], ["Ga", 0.8333, 0.6667, 0.1144], ["Ga", 0.8333, 0.1667, 0.1144], ["N", 0.1667, 0.6667, 0.1285], ["N", 0.3333, 1.0, 0.1285], ["N", 0.1667, 0.1667, 0.1285], ["N", 0.3333, 0.5, 0.1285], ["N", 0.5, 0.8333, 0.1285], ["N", 0.5, 0.3333, 0.1285], ["N", 0.6667, 0.6667, 0.1285], ["N", 0.8333, 1.0, 0.1285], ["N", 0.6667, 0.1667, 0.1285], ["N", 0.8333, 0.5, 0.1285], ["N", 0.0, 0.8333, 0.1285], ["N", 1.0, 0.3333, 0.1285], ["Ga", 0.1667, 0.6667, 0.1716], ["Ga", 0.3333, 1.0, 0.1716], ["Ga", 0.1667, 0.1667, 0.1716], ["Ga", 0.3333, 0.5, 0.1716], ["Ga", 0.5, 0.8333, 0.1716], ["Ga", 0.5, 0.3333, 0.1716], ["Ga", 0.6667, 0.6667, 0.1716], ["Ga", 0.8333, 1.0, 0.1716], ["Ga", 0.6667, 0.1667, 0.1716], ["Ga", 0.8333, 0.5, 0.1716], ["Ga", 0.0, 0.8333, 0.1716], ["Ga", 1.0, 0.3333, 0.1716], ["N", 0.0, 0.5, 0.1857], ["N", 0.1667, 0.8333, 0.1857], ["N", 0.0, 0.0, 0.1857], ["N", 0.1667, 0.3333, 0.1857], ["N", 0.3333, 0.6667, 0.1857], ["N", 0.3333, 0.1667, 0.1857], ["N", 0.5, 0.5, 0.1857], ["N", 0.6667, 0.8333, 0.1857], ["N", 0.5, 0.0, 0.1857], ["N", 0.6667, 0.3333, 0.1857], ["N", 0.8333, 0.6667, 0.1857], ["N", 0.8333, 0.1667, 0.1857], ["Ga", 0.0, 0.5, 0.2288], ["Ga", 0.1667, 0.8333, 0.2288], ["Ga", 0.0, 0.0, 0.2288], ["Ga", 0.1667, 0.3333, 0.2288], ["Ga", 0.3333, 0.6667, 0.2288], ["Ga", 0.3333, 0.1667, 0.2288], ["Ga", 0.5, 0.5, 0.2288], ["Ga", 0.6667, 0.8333, 0.2288], ["Ga", 0.5, 0.0, 0.2288], ["Ga", 0.6667, 0.3333, 0.2288], ["Ga", 0.8333, 0.6667, 0.2288], ["Ga", 0.8333, 0.1667, 0.2288], ["N", 0.1667, 0.6667, 0.2429], ["N", 0.3333, 1.0, 0.2429], ["N", 0.1667, 0.1667, 0.2429], ["N", 0.3333, 0.5, 0.2429], ["N", 0.5, 0.8333, 0.2429], ["N", 0.5, 0.3333, 0.2429], ["N", 0.6667, 0.6667, 0.2429], ["N", 0.8333, 1.0, 0.2429], ["N", 0.6667, 0.1667, 0.2429], ["N", 0.8333, 0.5, 0.2429], ["N", 0.0, 0.8333, 0.2429], ["N", 1.0, 0.3333, 0.2429], ["H", 0.3333, 1.0, 0.2653], ["H", 0.1667, 0.1667, 0.2653], ["H", 0.3333, 0.5, 0.2653], ["H", 0.5, 0.8333, 0.2653], ["H", 0.6667, 0.6667, 0.2653], ["H", 0.6667, 0.1667, 0.2653], ["H", 0.8333, 0.5, 0.2653], ["H", 0.0, 0.8333, 0.2653], ["H", 1.0, 0.3333, 0.2653], ["Si", 0.8412, 0.4817, 0.9501], ["Ti", 0.8452, 0.1601, 0.7938], ["N", 0.1377, 0.2605, 0.8454], ["N", 0.8726, 0.2633, 0.7617], ["Si", 0.0283, 0.7585, 0.938], ["Ti", 0.3715, 0.1749, 0.7267], ["O", 0.2281, 0.4742, 0.8054], ["N", 0.054, 0.5827, 0.786], ["O", 0.9596, 0.7915, 0.91], ["Ti", 0.6065, 0.8593, 0.7986], ["N", 0.672, 0.3834, 0.9614], ["Ti", 0.515, 0.3413, 0.9391], ["O", 0.6329, 0.4617, 0.8663], ["N", 0.8504, 0.4733, 0.9126], ["N", 0.9649, 0.0325, 0.96], ["O", 0.3027, 0.2696, 0.7961], ["O", 0.3732, 0.5028, 0.8556], ["O", 0.3228, 0.6371, 0.957], ["Ti", 0.4968, 0.0354, 0.8951], ["O", 0.6198, 0.7107, 0.7865], ["Si", 0.0999, 0.6933, 0.756], ["O", 0.2326, 0.7078, 0.7354], ["O", 0.1781, 0.3077, 0.9557], ["O", 0.6098, 0.831, 0.8412], ["O", 0.4556, 0.1867, 0.7612], ["N", 0.3501, 0.1681, 0.6601], ["O", 0.1739, 0.4801, 0.9103], ["O", 0.3463, 0.6825, 0.6599], ["O", 0.7767, 0.374, 0.7223], ["Ti", 0.6086, 0.9881, 0.6846], ["O", 0.6593, 0.9066, 0.6574], ["O", 0.378, 0.3674, 0.9095], ["O", 0.1586, 0.4215, 0.7506], ["N", 0.6959, 0.5006, 0.764], ["Si", 0.0825, 0.1551, 0.937], ["O", 0.7123, 0.8646, 0.9014], ["N", 0.9732, 0.1515, 0.9108], ["O", 0.1224, 0.0207, 0.8144], ["O", 0.9705, 0.6124, 0.8692], ["Ti", 0.7379, 0.3005, 0.8933], ["O", 0.7074, 0.2956, 0.8519], ["O", 0.7793, 0.9719, 0.7871], ["Si", 0.9875, 0.3232, 0.67], ["O", 0.2962, 0.4841, 0.7034], ["O", 0.6836, 0.8317, 0.9593], ["Ti", 0.2278, 0.3149, 0.7583], ["O", 0.3241, 0.9746, 0.9163], ["O", 0.9246, 0.332, 0.8811], ["O", 0.9597, 0.6358, 0.7366], ["O", 0.9205, 0.788, 0.7895], ["Ti", 0.0569, 0.4171, 0.7837], ["Si", 0.1531, 0.1813, 0.8131], ["Si", 0.735, 0.868, 0.8642], ["O", 0.6586, 0.087, 0.8121], ["O", 0.4838, 0.5025, 0.958], ["Si", 0.5925, 0.1549, 0.8322], ["O", 0.7629, 0.1137, 0.9606], ["O", 0.5519, 0.2627, 0.8156], ["O", 0.5811, 0.4886, 0.8137], ["O", 0.1383, 0.5319, 0.8531], ["Ti", 0.2774, 0.338, 0.6847], ["N", 0.3376, 0.0093, 0.7109], ["O", 0.9717, 0.316, 0.7054], ["Ti", 0.3046, 0.482, 0.9328], ["O", 0.5025, 0.3163, 0.7046], ["N", 0.4828, 0.4555, 0.6608], ["Ti", 0.9764, 0.1946, 0.8714], ["O", 0.7121, 0.1155, 0.7125], ["O", 0.4736, 0.8821, 0.7733], ["O", 0.6873, 0.115, 0.9007], ["O", 0.1482, 0.8982, 0.958], ["O", 0.5566, 0.6974, 0.6985], ["N", 0.1842, 0.8648, 0.769], ["Ti", 0.3596, 0.8943, 0.7464], ["Si", 0.0863, 0.8733, 0.7983], ["O", 0.1782, 0.0998, 0.9213], ["Ti", 0.5058, 0.3616, 0.7789], ["Si", 0.7937, 0.5199, 0.7333], ["Ti", 0.3817, 0.6756, 0.6972], ["O", 0.5492, 0.2358, 0.9073], ["O", 0.057, 0.1956, 0.7867], ["Si", 0.2674, 0.0464, 0.9392], ["O", 0.2196, 0.2162, 0.7221], ["N", 0.906, 0.6522, 0.9619], ["Si", 0.8333, 0.265, 0.7258], ["O", 0.6511, 0.3317, 0.6563], ["O", 0.8446, 0.1899, 0.6569], ["Ti", 0.017, 0.5937, 0.8271], ["O", 0.7839, 0.7194, 0.6546], ["O", 0.4189, 0.4173, 0.7536], ["N", 0.3805, 0.1796, 0.9604], ["O", 0.1268, 0.6944, 0.925], ["Ti", 0.6171, 0.7016, 0.9281], ["O", 0.9444, 0.3234, 0.817], ["O", 0.452, 0.6203, 0.9077], ["Ti", 0.81, 0.0174, 0.9367], ["Ti", 0.3293, 0.7968, 0.9347], ["Ti", 0.6479, 0.621, 0.681], ["Si", 0.33, 0.0084, 0.6733], ["Ti", 0.8285, 0.6494, 0.8861], ["O", 0.9451, 0.4309, 0.9634], ["Ti", 0.4888, 0.4951, 0.883], ["O", 0.7912, 0.7561, 0.8604], ["O", 0.0996, 0.7791, 0.8253], ["O", 0.4697, 0.8676, 0.7104], ["Ti", 0.0382, 0.5177, 0.8928], ["O", 0.4783, 0.0476, 0.8554], ["O", 0.4783, 0.0134, 0.6598], ["Si", 0.66, 0.418, 0.8334], ["O", 0.1963, 0.8783, 0.6583], ["O", 0.4071, 0.9076, 0.965], ["N", 0.6681, 0.5854, 0.9122], ["O", 0.8528, 0.0285, 0.8559], ["Si", 0.2201, 0.4458, 0.8402], ["O", 0.01, 0.4705, 0.6575], ["O", 0.7378, 0.5805, 0.7076], ["N", 0.131, 0.304, 0.66], ["Si", 0.509, 0.3155, 0.6689], ["O", 0.4549, 0.8563, 0.906], ["O", 0.8181, 0.5329, 0.8216], ["Ti", 0.7382, 0.6399, 0.792]]}, "structure_after_r2scan": {"lattice_angstrom": [[9.567, 5.524, 0.0], [-9.567, 5.524, 0.0], [0.0, 0.0, 45.413]], "sites_fractional": [["Ga", 0.0016, 0.4998, 0.6188], ["Ga", 0.172, 0.8381, 0.6194], ["Ga", 0.0011, 0.001, 0.6117], ["Ga", 0.1635, 0.332, 0.6187], ["Ga", 0.334, 0.6685, 0.6195], ["Ga", 0.336, 0.1669, 0.6176], ["Ga", 0.4959, 0.4967, 0.6188], ["Ga", 0.6661, 0.8381, 0.6203], ["Ga", 0.5001, 0.0021, 0.6173], ["Ga", 0.6696, 0.3354, 0.616], ["Ga", 0.8255, 0.6707, 0.6184], ["Ga", 0.8348, 0.1694, 0.6175], ["N", 0.1677, 0.6697, 0.6052], ["N", 0.3349, 0.0017, 0.6028], ["N", 0.1691, 0.1674, 0.6036], ["N", 0.3306, 0.4998, 0.6048], ["N", 0.4992, 0.8352, 0.6042], ["N", 0.5001, 0.3342, 0.6025], ["N", 0.6577, 0.6682, 0.6035], ["N", 0.834, 0.0006, 0.6039], ["N", 0.6676, 0.1665, 0.6034], ["N", 0.8366, 0.5074, 0.6048], ["N", 0.0009, 0.8327, 0.6048], ["N", 0.0004, 0.3337, 0.6024], ["Ga", 0.1672, 0.667, 0.5617], ["Ga", 0.3338, 0.0003, 0.5605], ["Ga", 0.1687, 0.1686, 0.5602], ["Ga", 0.3334, 0.5004, 0.5615], ["Ga", 0.4996, 0.8332, 0.5613], ["Ga", 0.4999, 0.3339, 0.5604], ["Ga", 0.6644, 0.6667, 0.561], ["Ga", 0.8315, 0.9998, 0.5603], ["Ga", 0.6664, 0.1663, 0.5606], ["Ga", 0.8345, 0.5014, 0.5613], ["Ga", 0.0004, 0.8315, 0.5606], ["Ga", 0.0004, 0.3336, 0.5605], ["N", 0.0, 0.5, 0.5465], ["N", 0.1667, 0.8333, 0.5465], ["N", 0.0, 0.0, 0.5465], ["N", 0.1667, 0.3333, 0.5465], ["N", 0.3333, 0.6667, 0.5465], ["N", 0.3333, 0.1667, 0.5465], ["N", 0.5, 0.5, 0.5465], ["N", 0.6667, 0.8333, 0.5465], ["N", 0.5, 0.0, 0.5465], ["N", 0.6667, 0.3333, 0.5465], ["N", 0.8333, 0.6667, 0.5465], ["N", 0.8333, 0.1667, 0.5465], ["Ga", 0.0, 0.5, 0.5034], ["Ga", 0.1667, 0.8333, 0.5034], ["Ga", 0.0, 0.0, 0.5034], ["Ga", 0.1667, 0.3333, 0.5034], ["Ga", 0.3333, 0.6667, 0.5034], ["Ga", 0.3333, 0.1667, 0.5034], ["Ga", 0.5, 0.5, 0.5034], ["Ga", 0.6667, 0.8333, 0.5034], ["Ga", 0.5, 0.0, 0.5034], ["Ga", 0.6667, 0.3333, 0.5034], ["Ga", 0.8333, 0.6667, 0.5034], ["Ga", 0.8333, 0.1667, 0.5034], ["N", 0.1667, 0.6667, 0.4894], ["N", 0.3333, 1.0, 0.4894], ["N", 0.1667, 0.1667, 0.4894], ["N", 0.3333, 0.5, 0.4894], ["N", 0.5, 0.8333, 0.4894], ["N", 0.5, 0.3333, 0.4894], ["N", 0.6667, 0.6667, 0.4894], ["N", 0.8333, 1.0, 0.4894], ["N", 0.6667, 0.1667, 0.4894], ["N", 0.8333, 0.5, 0.4894], ["N", 0.0, 0.8333, 0.4894], ["N", 1.0, 0.3333, 0.4894], ["Ga", 0.1667, 0.6667, 0.4463], ["Ga", 0.3333, 1.0, 0.4463], ["Ga", 0.1667, 0.1667, 0.4463], ["Ga", 0.3333, 0.5, 0.4463], ["Ga", 0.5, 0.8333, 0.4463], ["Ga", 0.5, 0.3333, 0.4463], ["Ga", 0.6667, 0.6667, 0.4463], ["Ga", 0.8333, 1.0, 0.4463], ["Ga", 0.6667, 0.1667, 0.4463], ["Ga", 0.8333, 0.5, 0.4463], ["Ga", 0.0, 0.8333, 0.4463], ["Ga", 1.0, 0.3333, 0.4463], ["N", 0.0, 0.5, 0.4322], ["N", 0.1667, 0.8333, 0.4322], ["N", 0.0, 0.0, 0.4322], ["N", 0.1667, 0.3333, 0.4322], ["N", 0.3333, 0.6667, 0.4322], ["N", 0.3333, 0.1667, 0.4322], ["N", 0.5, 0.5, 0.4322], ["N", 0.6667, 0.8333, 0.4322], ["N", 0.5, 0.0, 0.4322], ["N", 0.6667, 0.3333, 0.4322], ["N", 0.8333, 0.6667, 0.4322], ["N", 0.8333, 0.1667, 0.4322], ["Ga", 0.0, 0.5, 0.3891], ["Ga", 0.1667, 0.8333, 0.3891], ["Ga", 0.0, 0.0, 0.3891], ["Ga", 0.1667, 0.3333, 0.3891], ["Ga", 0.3333, 0.6667, 0.3891], ["Ga", 0.3333, 0.1667, 0.3891], ["Ga", 0.5, 0.5, 0.3891], ["Ga", 0.6667, 0.8333, 0.3891], ["Ga", 0.5, 0.0, 0.3891], ["Ga", 0.6667, 0.3333, 0.3891], ["Ga", 0.8333, 0.6667, 0.3891], ["Ga", 0.8333, 0.1667, 0.3891], ["N", 0.1667, 0.6667, 0.375], ["N", 0.3333, 1.0, 0.375], ["N", 0.1667, 0.1667, 0.375], ["N", 0.3333, 0.5, 0.375], ["N", 0.5, 0.8333, 0.375], ["N", 0.5, 0.3333, 0.375], ["N", 0.6667, 0.6667, 0.375], ["N", 0.8333, 1.0, 0.375], ["N", 0.6667, 0.1667, 0.375], ["N", 0.8333, 0.5, 0.375], ["N", 0.0, 0.8333, 0.375], ["N", 1.0, 0.3333, 0.375], ["H", 0.3333, 1.0, 0.3525], ["H", 0.1667, 0.1667, 0.3525], ["H", 0.3333, 0.5, 0.3525], ["H", 0.5, 0.8333, 0.3525], ["H", 0.6667, 0.6667, 0.3525], ["H", 0.6667, 0.1667, 0.3525], ["H", 0.8333, 0.5, 0.3525], ["H", 0.0, 0.8333, 0.3525], ["H", 1.0, 0.3333, 0.3525], ["Ga", 0.9991, 0.4936, 0.0013], ["Ga", 0.1667, 0.8401, 0.0017], ["Ga", 0.9952, 0.0042, 0.9981], ["Ga", 0.1683, 0.3268, 0.9987], ["Ga", 0.3364, 0.6655, 0.9992], ["Ga", 0.3416, 0.1688, 0.0012], ["Ga", 0.5013, 0.4989, 0.9997], ["Ga", 0.672, 0.8348, 0.9982], ["Ga", 0.4956, 0.9938, 0.0015], ["Ga", 0.6671, 0.3365, 0.0011], ["Ga", 0.8444, 0.6663, 0.9992], ["Ga", 0.8291, 0.1653, 0.9995], ["N", 0.1684, 0.6689, 0.012], ["N", 0.3331, 0.9993, 0.0158], ["N", 0.1696, 0.1641, 0.0133], ["N", 0.3313, 0.497, 0.0133], ["N", 0.5038, 0.8285, 0.0139], ["N", 0.5017, 0.3364, 0.0157], ["N", 0.6726, 0.6668, 0.0118], ["N", 0.83, 0.9997, 0.0146], ["N", 0.6614, 0.1648, 0.0138], ["N", 0.8365, 0.4992, 0.0163], ["N", 0.0008, 0.8402, 0.014], ["N", 0.0028, 0.3265, 0.0138], ["Ga", 0.167, 0.6669, 0.0566], ["Ga", 0.3334, 0.0003, 0.0581], ["Ga", 0.1666, 0.166, 0.0566], ["Ga", 0.3327, 0.4989, 0.0567], ["Ga", 0.5012, 0.8324, 0.0569], ["Ga", 0.5004, 0.334, 0.0577], ["Ga", 0.6679, 0.6669, 0.056], ["Ga", 0.8327, 0.9997, 0.0569], ["Ga", 0.6662, 0.1668, 0.057], ["Ga", 0.8333, 0.5001, 0.0579], ["Ga", 0.9993, 0.8346, 0.057], ["Ga", 0.0005, 0.3316, 0.0569], ["N", 0.0, 0.5, 0.0713], ["N", 0.1667, 0.8333, 0.0713], ["N", 0.0, 0.0, 0.0713], ["N", 0.1667, 0.3333, 0.0713], ["N", 0.3333, 0.6667, 0.0713], ["N", 0.3333, 0.1667, 0.0713], ["N", 0.5, 0.5, 0.0713], ["N", 0.6667, 0.8333, 0.0713], ["N", 0.5, 0.0, 0.0713], ["N", 0.6667, 0.3333, 0.0713], ["N", 0.8333, 0.6667, 0.0713], ["N", 0.8333, 0.1667, 0.0713], ["Ga", 0.0, 0.5, 0.1144], ["Ga", 0.1667, 0.8333, 0.1144], ["Ga", 0.0, 0.0, 0.1144], ["Ga", 0.1667, 0.3333, 0.1144], ["Ga", 0.3333, 0.6667, 0.1144], ["Ga", 0.3333, 0.1667, 0.1144], ["Ga", 0.5, 0.5, 0.1144], ["Ga", 0.6667, 0.8333, 0.1144], ["Ga", 0.5, 0.0, 0.1144], ["Ga", 0.6667, 0.3333, 0.1144], ["Ga", 0.8333, 0.6667, 0.1144], ["Ga", 0.8333, 0.1667, 0.1144], ["N", 0.1667, 0.6667, 0.1285], ["N", 0.3333, 1.0, 0.1285], ["N", 0.1667, 0.1667, 0.1285], ["N", 0.3333, 0.5, 0.1285], ["N", 0.5, 0.8333, 0.1285], ["N", 0.5, 0.3333, 0.1285], ["N", 0.6667, 0.6667, 0.1285], ["N", 0.8333, 1.0, 0.1285], ["N", 0.6667, 0.1667, 0.1285], ["N", 0.8333, 0.5, 0.1285], ["N", 0.0, 0.8333, 0.1285], ["N", 1.0, 0.3333, 0.1285], ["Ga", 0.1667, 0.6667, 0.1716], ["Ga", 0.3333, 1.0, 0.1716], ["Ga", 0.1667, 0.1667, 0.1716], ["Ga", 0.3333, 0.5, 0.1716], ["Ga", 0.5, 0.8333, 0.1716], ["Ga", 0.5, 0.3333, 0.1716], ["Ga", 0.6667, 0.6667, 0.1716], ["Ga", 0.8333, 1.0, 0.1716], ["Ga", 0.6667, 0.1667, 0.1716], ["Ga", 0.8333, 0.5, 0.1716], ["Ga", 0.0, 0.8333, 0.1716], ["Ga", 1.0, 0.3333, 0.1716], ["N", 0.0, 0.5, 0.1857], ["N", 0.1667, 0.8333, 0.1857], ["N", 0.0, 0.0, 0.1857], ["N", 0.1667, 0.3333, 0.1857], ["N", 0.3333, 0.6667, 0.1857], ["N", 0.3333, 0.1667, 0.1857], ["N", 0.5, 0.5, 0.1857], ["N", 0.6667, 0.8333, 0.1857], ["N", 0.5, 0.0, 0.1857], ["N", 0.6667, 0.3333, 0.1857], ["N", 0.8333, 0.6667, 0.1857], ["N", 0.8333, 0.1667, 0.1857], ["Ga", 0.0, 0.5, 0.2288], ["Ga", 0.1667, 0.8333, 0.2288], ["Ga", 0.0, 0.0, 0.2288], ["Ga", 0.1667, 0.3333, 0.2288], ["Ga", 0.3333, 0.6667, 0.2288], ["Ga", 0.3333, 0.1667, 0.2288], ["Ga", 0.5, 0.5, 0.2288], ["Ga", 0.6667, 0.8333, 0.2288], ["Ga", 0.5, 0.0, 0.2288], ["Ga", 0.6667, 0.3333, 0.2288], ["Ga", 0.8333, 0.6667, 0.2288], ["Ga", 0.8333, 0.1667, 0.2288], ["N", 0.1667, 0.6667, 0.2429], ["N", 0.3333, 1.0, 0.2429], ["N", 0.1667, 0.1667, 0.2429], ["N", 0.3333, 0.5, 0.2429], ["N", 0.5, 0.8333, 0.2429], ["N", 0.5, 0.3333, 0.2429], ["N", 0.6667, 0.6667, 0.2429], ["N", 0.8333, 1.0, 0.2429], ["N", 0.6667, 0.1667, 0.2429], ["N", 0.8333, 0.5, 0.2429], ["N", 0.0, 0.8333, 0.2429], ["N", 1.0, 0.3333, 0.2429], ["H", 0.3333, 1.0, 0.2653], ["H", 0.1667, 0.1667, 0.2653], ["H", 0.3333, 0.5, 0.2653], ["H", 0.5, 0.8333, 0.2653], ["H", 0.6667, 0.6667, 0.2653], ["H", 0.6667, 0.1667, 0.2653], ["H", 0.8333, 0.5, 0.2653], ["H", 0.0, 0.8333, 0.2653], ["H", 1.0, 0.3333, 0.2653], ["Si", 0.8497, 0.4858, 0.9499], ["Ti", 0.8671, 0.1659, 0.7944], ["N", 0.1669, 0.2761, 0.8461], ["N", 0.8954, 0.2729, 0.7627], ["Si", 0.0396, 0.76, 0.9378], ["Ti", 0.3899, 0.1851, 0.7278], ["O", 0.2531, 0.4862, 0.8059], ["N", 0.076, 0.5917, 0.7867], ["O", 0.9805, 0.8001, 0.9094], ["Ti", 0.6278, 0.8646, 0.7952], ["N", 0.6803, 0.385, 0.9607], ["Ti", 0.5152, 0.3349, 0.9406], ["O", 0.6616, 0.4729, 0.8672], ["N", 0.8624, 0.4855, 0.9124], ["N", 0.9719, 0.0381, 0.9582], ["O", 0.3276, 0.2805, 0.797], ["O", 0.4051, 0.5203, 0.8547], ["O", 0.3375, 0.6397, 0.9574], ["Ti", 0.5195, 0.0469, 0.8966], ["O", 0.6408, 0.7156, 0.784], ["Si", 0.1187, 0.7005, 0.7565], ["O", 0.2507, 0.7157, 0.7353], ["O", 0.1882, 0.3082, 0.9553], ["O", 0.6402, 0.8445, 0.8373], ["O", 0.4789, 0.1944, 0.7614], ["N", 0.3577, 0.1714, 0.6599], ["O", 0.1856, 0.4802, 0.9113], ["O", 0.3557, 0.6852, 0.6599], ["O", 0.7935, 0.3796, 0.7228], ["Ti", 0.6244, 0.0006, 0.6845], ["O", 0.6657, 0.9096, 0.6575], ["O", 0.404, 0.3744, 0.9089], ["O", 0.1786, 0.428, 0.7514], ["N", 0.7177, 0.5079, 0.7647], ["Si", 0.095, 0.1586, 0.9357], ["O", 0.7396, 0.8981, 0.8954], ["N", 0.9917, 0.1634, 0.9089], ["O", 0.1466, 0.031, 0.8147], ["O", 0.9948, 0.6237, 0.8694], ["Ti", 0.7538, 0.3146, 0.8932], ["O", 0.7315, 0.3045, 0.8513], ["O", 0.7992, 0.9812, 0.7837], ["Si", 0.994, 0.3243, 0.6704], ["O", 0.3034, 0.4894, 0.7031], ["O", 0.6862, 0.8448, 0.9562], ["Ti", 0.2464, 0.3206, 0.7589], ["O", 0.3373, 0.9736, 0.9158], ["O", 0.9394, 0.3439, 0.8816], ["O", 0.979, 0.642, 0.7368], ["O", 0.9434, 0.7967, 0.79], ["Ti", 0.0797, 0.4261, 0.7851], ["Si", 0.1787, 0.1919, 0.8141], ["Si", 0.7707, 0.8918, 0.8592], ["O", 0.6803, 0.0979, 0.8112], ["O", 0.4752, 0.4758, 0.9593], ["Si", 0.615, 0.1632, 0.8323], ["O", 0.7797, 0.132, 0.9605], ["O", 0.5711, 0.2707, 0.8166], ["O", 0.6063, 0.4989, 0.8143], ["O", 0.1638, 0.5413, 0.8542], ["Ti", 0.2838, 0.342, 0.6853], ["N", 0.3548, 0.0194, 0.711], ["O", 0.9842, 0.3176, 0.7058], ["Ti", 0.3219, 0.4852, 0.9332], ["O", 0.5158, 0.323, 0.7043], ["N", 0.4887, 0.4588, 0.6609], ["Ti", 0.0003, 0.2159, 0.8693], ["O", 0.7261, 0.1202, 0.7141], ["O", 0.4946, 0.8898, 0.7715], ["O", 0.7099, 0.1301, 0.9029], ["O", 0.1564, 0.9004, 0.9577], ["O", 0.5669, 0.6996, 0.6993], ["N", 0.2031, 0.8727, 0.7687], ["Ti", 0.3772, 0.9018, 0.7458], ["Si", 0.1098, 0.8832, 0.7986], ["O", 0.1926, 0.1036, 0.9207], ["Ti", 0.5262, 0.3678, 0.7796], ["Si", 0.8131, 0.5269, 0.7337], ["Ti", 0.3941, 0.6822, 0.6972], ["O", 0.5603, 0.2379, 0.9069], ["O", 0.0813, 0.2038, 0.7875], ["Si", 0.2763, 0.0432, 0.9385], ["O", 0.235, 0.2227, 0.7222], ["N", 0.9145, 0.6563, 0.9615], ["Si", 0.8489, 0.2699, 0.7271], ["O", 0.6575, 0.3362, 0.6559], ["O", 0.8482, 0.1917, 0.6575], ["Ti", 0.0427, 0.6079, 0.8281], ["O", 0.7857, 0.7178, 0.6547], ["O", 0.4384, 0.4179, 0.753], ["N", 0.3884, 0.1711, 0.9609], ["O", 0.1407, 0.6971, 0.9257], ["Ti", 0.6312, 0.7484, 0.9206], ["O", 0.9687, 0.3282, 0.8183], ["O", 0.4564, 0.6232, 0.9071], ["Ti", 0.8263, 0.0431, 0.9348], ["Ti", 0.3449, 0.7995, 0.9354], ["Ti", 0.6566, 0.6211, 0.6823], ["Si", 0.34, 0.0134, 0.6736], ["Ti", 0.8498, 0.6667, 0.8844], ["O", 0.9547, 0.4367, 0.9632], ["Ti", 0.5142, 0.5079, 0.8833], ["O", 0.8305, 0.7823, 0.8574], ["O", 0.1289, 0.7926, 0.8255], ["O", 0.4849, 0.8759, 0.709], ["Ti", 0.0565, 0.5263, 0.8937], ["O", 0.5069, 0.0548, 0.8565], ["O", 0.4877, 0.0191, 0.6594], ["Si", 0.6852, 0.4275, 0.8339], ["O", 0.2058, 0.8828, 0.6586], ["O", 0.4092, 0.9073, 0.9662], ["N", 0.6883, 0.6292, 0.9084], ["O", 0.8854, 0.0531, 0.8504], ["Si", 0.2497, 0.4613, 0.8407], ["O", 0.0148, 0.4706, 0.6576], ["O", 0.7552, 0.5858, 0.7079], ["N", 0.1361, 0.3035, 0.6601], ["Si", 0.5155, 0.3192, 0.6686], ["O", 0.4899, 0.8702, 0.9105], ["O", 0.8432, 0.5425, 0.8221], ["Ti", 0.7609, 0.6492, 0.7921]]}, "definitions": "The barrier for holes is the channel's valence edge less the insulator's, and that for electrons is the insulator's conduction edge less the channel's. By our own rule, the glass's valence edge passes over one filled level for every 20 anions, which in oxides usually puts it 0.2 to 0.7 eV under the highest, and with nitrogen can put it further. Its conduction edge passes over up to as many empty levels that are spread over fewer than ten atoms.", "run_times": ["r²SCAN and HSE06 on the channel's crystal (4 atoms): 11 s on 16 vCPUs (Intel Xeon).", "melt, quench and vibrations of the glass with PET-MAD, 6 runs (113 atoms): 1,363 to 2,914 s each on 4 vCPUs (AMD EPYC, Intel Xeon).", "r²SCAN relaxation of the glass in the DFT code, 6 runs (113 atoms): 298 to 844 s each on 16 vCPUs (Intel Xeon).", "levels of the glass in the DFT code, once with HSE06 and twice with dielectric-dependent PBE0, 6 runs (113 atoms): 553 to 2,884 s each on 16 vCPUs (AMD EPYC, Intel Xeon).", "melt and quench of the insulator on the channel with PET-MAD, 10 runs (289 atoms): 1,116 to 4,372 s each on 16 vCPUs (AMD EPYC).", "r²SCAN relaxation of the stack in the DFT code, 10 runs (379 atoms): 285 to 872 s each on 16 vCPUs (AMD EPYC, Intel Xeon)."]}